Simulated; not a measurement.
{"formula": "Ba3LaAg4", "space_group": "Pm", "property": "Bader charges", "method": {"name": "r²SCAN, with Bader's analysis of the density", "program": "our DFT code", "known_error": "In our tests on over 100 crystals, our DFT code's and VASP's mean charges of an element differed by 0.01 e in the median, and by about 0.3 e at most, in perchlorates, where our DFT code's match a calculation with all the electrons."}, "notes": ["Sites are numbered by element in the order of the structure's list, and are given only where an element's atoms differ by 0.05 e or more.", "A Bader charge is not an oxidation state: in a salt it's usually smaller, and in an alloy it also counts how the atoms share the space.", "Our own script averages the atoms' charges, and gives any maximum of the density on a bond between two like atoms of a non-metal or metalloid to those atoms.", "Electrons between the atoms, as in an electride, count as an atom's unless the density has a maximum there."], "values": {"mean_charges_e": {"Ba": 1.09, "La": 1.23, "Ag": -1.13}, "charges_of_unlike_sites_e": {"Ag1": -1.17, "Ag2": -1.08, "Ag3": -1.18, "Ag4": -1.07}, "mean_basin_volumes_Å3": {"Ba": 32.4, "La": 30.6, "Ag": 35.8}}, "structure": {"cell": {"a": 6.455, "b": 5.014, "c": 8.391, "beta": 93.07}, "sites": [["Ba", "1a", 0, 0, 0], ["Ba", "1a", 0.2241, 0, 0.493], ["Ba", "1b", 0.4981, 0.5, 0.8668], ["La", "1b", 0.7225, 0.5, 0.3607], ["Ag", "1a", 0.5097, 0, 0.1674], ["Ag", "1a", 0.7383, 0, 0.6208], ["Ag", "1b", 0.2436, 0.5, 0.2218], ["Ag", "1b", 0.9647, 0.5, 0.7013]], "relaxed_in": "r²SCAN", "starting_structure": "a calculated one from the Open Quantum Materials Database"}, "ground_state": {"method": "r²SCAN", "program": "our DFT code", "energy_above_hull_meV_per_atom": 37, "magnetic_order": "none"}, "run_times": {"this_property": ["Our DFT code, r²SCAN single point with Bader charges (8 atoms, 320 k-points): 20 s on 16 vCPUs (AMD EPYC)."]}}